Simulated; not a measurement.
{"formula": "Tl3Cu2HgF9", "space_group": "C2", "property": "relaxed structure and formation energy", "method": {"name": "r²SCAN+U (U = 3 eV on Cu)", "program": "our DFT code", "known_error": "On oxides, oxysalts and halides of mono- and divalent Cu in our tests, each left out of the fit of its elements' energies, it missed measured formation enthalpies by 0.02 eV per atom on average. Its competing phases and elements may have used any of our builds. Put on one zero, their energies agreed within 0.13 meV per atom in nine of ten, but about one magnetic run in fifty ended in another state."}, "notes": ["A learned potential took the relaxation's first steps, and DFT finished it. No distortion of lower symmetry was looked for, except any that an order of spins or orbitals brings, so the crystal may be unstable against one.", "The values with spin–orbit coupling rest on a further run, with no atom moved and the spins started along c. All the others leave it out. In our tests on six compounds, our DFT code and VASP differed by 0.01 eV per atom on average in the coupling's effect on the formation energy.", "The hull is built from a list of measured and predicted phases of these elements, in the same method. Most of those were relaxed by a learned potential and then loosely by DFT, which in a few left the potential's cell as it was.", "The energies of the metals with a U, and of O₂, F₂ and Cl₂, each have a shift that is fitted to measured formation enthalpies.", "A label such as Tl1 counts that element's sites, in the structure's order.", "The formation energy is relative to hcp Tl, Cu's fitted energy, solid Hg and F₂'s fitted energy.", "Our list of phases has no other structure of this formula, so none was compared.", "Its gap is called direct or indirect in the zone of the magnetic cell, which is twice as large as the crystal's primitive cell and folds its bands.", "In our tests on five chlorides and bromides, the gap in r²SCAN with a U was up to 1.5 eV too narrow. We have tested no fluoride, whose gap may be several eV too narrow.", "r²SCAN+U can choose the wrong magnetic order, or give one to a crystal that really has none.", "Where Cu is beyond divalent, the gap and the moments can be false: r²SCAN with a U gave both to LaCuO₃, whose films are paramagnetic metals (Wang et al., arXiv:2504.07369, 2025).", "With a U, an order of the d orbitals can distort a crystal far more than it really does."], "caution": "Some of these results are doubtful; see the notes after them.", "values": {"formation_energy_eV_per_atom": -1.865, "energy_above_hull_meV_per_atom": 16, "band_gap_eV": 2.44, "gap_is_direct": false, "least_direct_gap_eV": 2.5, "density_g_per_cm3": 8.0, "volume_Å3_per_atom": 15.39, "magnetic_order": "antiferromagnetic", "kind_of_order_is_decided_in_this_method": true, "net_moment_μB_per_formula_unit": 0.0, "formation_energy_with_spin_orbit_eV_per_atom": -1.821, "band_gap_with_spin_orbit_eV": 2.39, "dimensions_of_bonding": 3, "is_polar": true, "nearest_neighbours_Å": {"Cu–F": 1.9, "Hg–F": 2.25, "Tl–F": 2.75}, "neighbours": {"Tl1": "12 F at 2.86 to 3.05 Å [TlF₁₂ cuboctahedron]", "Tl2": "12 F at 2.75 to 3.21 Å [TlF₁₂ cuboctahedron]", "Cu": "6 F at 1.90 to 2.37 Å [CuF₆ octahedron, uneven bonds, angles 85 to 93°]", "Hg": "6 F (2 at 2.25 and 4 at 2.32 Å) [HgF₆ octahedron, angles 83 to 96°]", "F1": "2 Cu at 1.98 Å (176° apart) and 4 Tl (2 at 3.01, 1 at 3.03 and 1 at 3.05 Å)", "F2": "1 Cu at 2.18 Å, 1 Hg at 2.25 Å (Cu–F–Hg 177°) and 4 Tl at 2.86 to 3.12 Å", "F3 and F4": "1 Cu at 1.92 to 1.94 Å, 1 Hg at 2.32 Å (Cu–F–Hg 176 to 178°) and 4 Tl at 2.92 to 3.17 Å", "F5": "2 Cu at 1.90 and 2.37 Å (171° apart) and 4 Tl at 2.75 to 3.21 Å"}, "shortest_distances_of_other_pairs_Å": {"Tl–Cu": 3.58, "Tl–Hg": 3.68, "Cu–Cu": 3.97}, "lowest_mixture_of_other_formulas": [{"formula": "TlCuF3", "space_group": "I4/mcm", "share_of_atoms": 0.667, "formation_energy_eV_per_atom": -1.937, "structure_is_from": "our own calculations"}, {"formula": "Tl3F5", "space_group": "Pnma", "share_of_atoms": 0.178, "formation_energy_eV_per_atom": -2.02, "structure_is_from": "Alexandria"}, {"formula": "HgF", "space_group": "I4/mmm", "share_of_atoms": 0.089, "formation_energy_eV_per_atom": -1.368, "structure_is_from": "the Materials Project"}, {"formula": "HgF2", "space_group": "Fm-3m", "share_of_atoms": 0.067, "formation_energy_eV_per_atom": -1.628, "structure_is_from": "the Materials Project"}], "energy_above_that_mixture_meV_per_atom": 16}, "structure": {"cell": {"a": 10.234, "b": 6.08, "c": 7.424, "beta": 91.72}, "sites": [["Tl", "2a", 0, 0, 0], ["Tl", "4c", 0.1674, 0.5277, 0.6736], ["Cu", "4c", 0.1611, 0.5091, 0.1552], ["Hg", "2b", 0, 0.0313, 0.5], ["F", "2a", 0, 0.4979, 0], ["F", "4c", 0.0767, 0.7665, 0.3201], ["F", "4c", 0.0857, 0.29, 0.3074], ["F", "4c", 0.1835, 0.0076, 0.6894], ["F", "4c", 0.2377, 0.7161, 0.9992]], "relaxed_in": "r²SCAN+U (U = 3 eV on Cu)", "before_relaxation": {"source": "a calculated one from the Alexandria database", "space_group": "P-3m1", "cell": {"a": 6.041, "c": 7.509}, "sites": [["Tl", "1a", 0, 0, 0], ["Tl", "2d", "1/3", "2/3", 0.3268], ["Cu", "2d", "1/3", "2/3", 0.8494], ["Hg", "1b", 0, 0, 0.5], ["F", "3e", 0.5, 0, 0], ["F", "6i", 0.1768, 0.8232, 0.6889]]}}, "notes_on_the_results": {"notes": ["The crystal's relaxation began in space group P-3m1 with 15 atoms in the primitive cell, and didn't keep that symmetry.", "Through its 12 F, Tl1 shares faces with 6 Tl, 6 Cu and 2 Hg, and corners with 12 Tl. Through its 12 F, Tl2 shares faces with 6 Tl, 5 Cu and 3 Hg, and corners with 12 Tl. Through its 6 F, Cu shares faces with 8 Tl, and corners with 3 Cu (Cu–F–Cu 171 to 176°) and 3 Hg. Through its 6 F, Hg shares faces with 8 Tl, and corners with 6 Cu.", "Occupations of the d shells' natural orbitals, out of 1 for each spin, with U = 3 eV on Cu: Cu, majority 1.00 × 3, 0.99 × 2 and minority 1.00 × 3, 0.98, 0.22.", "The electrons with a U may settle in several states, and this is the lowest that a search found in this cell. The orbitals with a U have less symmetry than the starting structure, and the atoms were free to follow."]}, "run_times": {"relaxation_and_ground_state": ["The learned potential PET-MAD, first guess at the structure, which DFT may not use (15 atoms): 14 s on 4 vCPUs (AMD EPYC).", "Our DFT code, r²SCAN+U single point (15 atoms, 48 k-points, spin-polarised): 29 s on 4 vCPUs (Intel Xeon).", "Our DFT code, r²SCAN+U search for the lowest filling of the orbitals, 3 runs (spin-polarised, light settings): from 44 s (30 atoms, 8 k-points) to 4.0 min (15 atoms, 18 k-points) on 4 vCPUs (Intel Xeon), summing to 6.1 min.", "Our DFT code, r²SCAN+U single point, 12 runs (15 atoms): from 11 s (48 k-points, light settings) to 38 s (48 k-points, spin-polarised) on 4 vCPUs (Intel Xeon), summing to 5.5 min.", "Our DFT code, r²SCAN+U single point, 10 runs (spin-polarised, light settings): from 10 s (30 atoms, 18 k-points) to 34 s (30 atoms, 24 k-points) on 16 vCPUs, summing to 3.6 min.", "Our DFT code, r²SCAN+U relaxation, 4 runs (spin-polarised): from 40 s (15 atoms, 180 k-points, 2 steps) to 98 s (30 atoms, 90 k-points, 5 steps) on 16 vCPUs (Intel Xeon), summing to 4.2 min.", "Our DFT code, r²SCAN+U single point with band energies, 4 runs (30 atoms, spin-polarised): from 27 s (18 k-points, bands at 16 k-points) to 2.1 min (90 k-points, bands at 73 k-points) on 16 vCPUs (Intel Xeon), summing to 5.1 min.", "Our DFT code, r²SCAN+U+SOC single point with band energies (30 atoms, 18 k-points, bands at 16 k-points): 98 s on 16 vCPUs (Intel Xeon).", "Together these used 4.7 vCPU-hours."]}}